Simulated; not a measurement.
{"series": "Loss of OiPr from Mg(OiPr)Z as a radical, in the gas", "what_changes": "the ligand Z, which stays", "about": "These values are gathered from the members' own records, and the series may have further members that aren't given here. A pair of members is compared in the methods that have both. The methods disagree on it if two put it in opposite orders, each by more than any stated margin, and it's otherwise too close to tell if one is within that margin. Signs are counted likewise. A percentage is null where the mean size is within the margin. Agreement between methods doesn't show that they're right.", "quantities": [{"quantity": "the reaction's enthalpy at 298 K, in kJ/mol", "methods_and_checks": ["Single points, in Gaussian bases, on PBE0-D3(BJ) structures, with shared vibrational and spin–orbit terms. CCSD(T) is in a triple-zeta basis, with MP2's correction to quadruple zeta. A member may never have been made. The check that follows covers only the members that are marked as within it. On 36 measured main-group bond enthalpies (nearly all to H, halogens or alkyls, and none of them to Ga or In), ωB97M-V is off by a mean of 10 kJ/mol (3.1%), and passes the marks that were set beforehand."], "members": [{"member": "MgCp(OiPr) (Z = Cp)", "ωB97M-V": 405.6, "PBE0-D3(BJ)": 375.7, "r²SCAN-D4": 376.6, "ωB97M(2)": 391.8, "CCSD(T)": 410.5}, {"member": "MgCl(OiPr) (Z = Cl)", "ωB97M-V": 399.5, "PBE0-D3(BJ)": 370.8, "r²SCAN-D4": 372.3, "ωB97M(2)": 387.7, "CCSD(T)": 408.0}, {"member": "Mg(OiPr)2 (Z = OiPr, isopropoxo)", "ωB97M-V": 400.3, "PBE0-D3(BJ)": 369.9, "r²SCAN-D4": 370.1, "ωB97M(2)": 385.6, "CCSD(T)": 407.6}], "agreement": {"margin": 4.0, "all methods": {"on_each_member's_sign": {"agree": 3, "disagree": 0}, "on_each_pair's_order": {"agree": 0, "disagree": 0, "too_close_to_tell": 3}}, "PBE0-D3(BJ) against ωB97M-V": {"on_each_member's_sign": {"agree": 3, "disagree": 0}, "on_each_pair's_order": {"agree": 2, "disagree": 0, "too_close_to_tell": 1}, "mean_difference": -29.7, "mean_absolute_difference_as_percent_of_the_mean_size": 7.4, "mean_absolute_difference_in_changes_between_members_as_percent_of_their_mean_size": 27.9}, "r²SCAN-D4 against ωB97M-V": {"on_each_member's_sign": {"agree": 3, "disagree": 0}, "on_each_pair's_order": {"agree": 2, "disagree": 0, "too_close_to_tell": 1}, "mean_difference": -28.8, "mean_absolute_difference_as_percent_of_the_mean_size": 7.2, "mean_absolute_difference_in_changes_between_members_as_percent_of_their_mean_size": 49.2}, "ωB97M(2) against ωB97M-V": {"on_each_member's_sign": {"agree": 3, "disagree": 0}, "on_each_pair's_order": {"agree": 2, "disagree": 0, "too_close_to_tell": 1}, "mean_difference": -13.4, "mean_absolute_difference_as_percent_of_the_mean_size": 3.3, "mean_absolute_difference_in_changes_between_members_as_percent_of_their_mean_size": 47.5}, "CCSD(T) against ωB97M-V": {"on_each_member's_sign": {"agree": 3, "disagree": 0}, "on_each_pair's_order": {"agree": 0, "disagree": 0, "too_close_to_tell": 3}, "mean_difference": 6.9, "mean_absolute_difference_as_percent_of_the_mean_size": 1.7, "mean_absolute_difference_in_changes_between_members_as_percent_of_their_mean_size": 59.0}}}, {"quantity": "the length of the bond that breaks, in Å", "methods_and_checks": ["Relaxed in PBE0-D3(BJ), in the DFT code. On 33 measured gas-phase bond lengths, PBE0-D3(BJ) is off by a mean of 0.009 Å (0.5%), and passes the marks that were set beforehand."], "members": [{"member": "MgCp(OiPr) (Z = Cp)", "PBE0-D3(BJ)": 1.77}, {"member": "MgCl(OiPr) (Z = Cl)", "PBE0-D3(BJ)": 1.752}, {"member": "Mg(OiPr)2 (Z = OiPr, isopropoxo)", "PBE0-D3(BJ)": 1.76}]}]}